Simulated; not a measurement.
{"formula": "LaFe3Ge2", "space_group": "P6_3/mmc", "property": "magnetic ground state among collinear orders", "method": {"name": "r²SCAN", "program": "dft", "known_error": "On metals of V to Ni other than oxides and halides in our tests, it told rightly whether a magnet has a net moment or is an antiferromagnet in 82 of 96, made strong magnets' net moments 14% too large on average, and gave moments to 13 of 22 that have no magnetic order. Its competing phases and elements may have used any of our builds. Put on one zero, their energies agreed within 0.13 meV per atom in nine of ten, but about one magnetic run in fifty ended in another state."}, "notes": ["The moments are spins alone, and a site's is that within a sphere whose radius is about 0.4 of its atom's shortest bond.", "A label such as Fe1 counts that element's sites, in the structure's order.", "Moments that are too large can reverse the polarisation's sign, as they do in iron.", "r²SCAN puts the magnetic metals Cr, Fe and Co too low in energy beside many of their compounds, so one that has been made can seem unstable, most of all where that element is among its competing phases.", "In our tests r²SCAN made most magnetic metals' net moments too large, a few by over half. A weak moment can be several times too large, and even a large one may not be real."], "caution": "Some of these results are doubtful; see the notes after them.", "values": {"magnetic_order": "ferromagnetic", "kind_of_order_is_decided_in_this_method": false, "net_moment_μB_per_formula_unit": 6.99, "magnetisation_T": 0.79, "site_moments_μB": {"La": -0.11, "Fe1": 2.81, "Fe2": 2.38, "Ge": -0.06}, "spin_polarisation_at_fermi_level_percent": -15, "list_of_orders": [{"order": "parallel spins", "energy_meV_per_magnetic_atom": 0}, {"order": "spins opposed in none of the Fe1–Fe2 pairs at 2.52 Å, all of the Fe2–Fe2 pairs at 5.40 Å and all of the Fe1–Fe2 pairs at 6.75 Å", "energy_meV_per_magnetic_atom": 2.3}, {"order": "spins opposed in 1/3 of the Fe1–Fe2 pairs at 2.52 Å, none of the Fe2–Fe2 pairs at 5.40 Å and 1/3 of the Fe1–Fe2 pairs at 6.75 Å", "energy_meV_per_magnetic_atom": 48}, {"order": "spins opposed in all of the Fe1–Fe2 pairs at 2.52 Å, none of the Fe2–Fe2 pairs at 5.40 Å and all of the Fe1–Fe2 pairs at 6.75 Å", "energy_meV_per_magnetic_atom": 367}]}, "structure": {"cell": {"a": 4.061, "c": 14.496}, "sites": [["La", "2b", 0, 0, 0.25], ["Fe", "2a", 0, 0, 0], ["Fe", "4f", "1/3", "2/3", 0.0636], ["Ge", "4f", "1/3", "2/3", 0.607]], "relaxed_in": "r²SCAN", "starting_structure": "a calculated one from the Open Quantum Materials Database"}, "ground_state": {"method": "r²SCAN", "program": "dft", "energy_above_hull_meV_per_atom": 32}, "notes_on_the_results": {"notes": ["By their coarse meshes of k-points, the list's energies can be several meV off.", "The polarisation is averaged over about 0.1 eV, and is negative since it favours the minority spin.", "The magnetic order is undecided, since the lowest states are too close to rank with confidence. One of them has opposed spins and no net moment, and the values are for another.", "This is the lowest state found from 29 collinear starts. The list's distances and energies, per Fe, are from rougher runs with fewer k-points, on the structure relaxed from parallel spins. With the two compared states relaxed and with the full k-points, the best other state lies within 0.1 meV per Fe of it. The list leaves out further states, from +55 up."]}}